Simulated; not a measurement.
{"formula": "Mg2Ni3Ga2", "space_group": "R-3m", "property": "optical response and colour of a metal", "method": {"name": "r²SCAN", "program": "dft", "known_error": "In our tests on 21 metals, its reflectance near 633 nm missed the measured one by 4 percentage points in the median, but by 19 to 28 in copper, TiN and AuAl₂, and in an earlier test by 38 in VN."}, "notes": ["The spectrum is that of independent particles, without local fields or spin–orbit coupling. The free electrons' damping isn't calculated, but taken as 0.1 eV. The transitions between bands are smeared by 0.1 eV, and their lifetimes, which would smooth peaks and dips, are left out.", "A reflectance is a flat surface's at normal incidence, and the colour is that of its mirror reflection in daylight. They and ε are means over polarisations. The film is free-standing and has that mean ε, and the sunlight is AM1.5G. The sphere is far smaller than the wavelength, and a value for a range is a mean over photon energy. The dip is the lowest clear local minimum from 390 to 750 nm, and its place is only rough.", "The lowest plasmon is taken as the first energy at which ε₁ rises through zero with an ε₂ under 2, or under 5 if that zero is sharp. The strongest peak of energy loss can lie far higher. Over 8 eV ε₁ often grazes zero, so the plasmon can be many eV wide, and another zero could have counted. Its energy hasn't been tested against measurement."], "structure": {"cell": {"a": 4.206, "c": 19.282}, "sites": [["Mg", "6c", 0, 0, 0.3827], ["Ni", "3a", 0, 0, 0], ["Ni", "6c", 0, 0, 0.2489], ["Ga", "6c", 0, 0, 0.1265]], "relaxed_in": "r²SCAN", "starting_structure": "a calculated one from the Alexandria database"}, "values": {"unscreened_plasma_energy_of_free_electrons_eV": 5.15, "least_unscreened_plasma_energy_over_polarisations_eV": 4.95, "polarisation_of_plasmon_and_onset": "none, as they are those of the mean ε", "lowest_plasmon_eV": 14.72, "interband_onset_eV": null, "reflectance_percent": {"450 nm": 38, "550 nm": 55, "633 nm": 62, "650 nm": 62}, "permittivity_at_633_nm": {"ε1": -8.2, "ε2": 14}, "dip_in_reflectance": {"wavelength_nm": 460, "reflectance_percent": 37}, "interband_ε2": {"0.5 eV": 42, "0.75 eV": 49, "1 eV": 32, "1.25 eV": 28, "1.5 eV": 17, "2 eV": 13, "3 eV": 11, "5 eV": 7.3}, "plasmonic_quality_−ε1/ε2_at_633_nm": 0.56, "colour_CIELAB": {"L*": 79, "a*": 3, "b*": 17, "C*": 18}, "sunlight_absorbed_by_an_opaque_piece_percent": 38, "daylight_through_a_10_nm_film_percent": 38, "width_of_hyperbolic_range_eV": 0.0, "absorption_of_a_small_sphere_in_water_um2_per_um3": {"400 to 700 nm": 22, "700 to 1350 nm": 5.5}, "mean_interband_ε2_from_800_to_2500_nm": 34}, "ground_state": {"method": "r²SCAN", "program": "dft", "energy_above_hull_meV_per_atom": 109, "magnetic_order": "none"}, "notes_on_the_results": {"notes": ["The free electrons' plasma energy is 5.15 eV (5.3 across c and 4.9 along c). The mean ε₁ first rises through zero at 2.57 eV, but with an ε₂ of 8.0 that is too damped to count as a plasmon. The lowest zero that is sharp, or has little loss, is the plasmon at 14.72 eV.", "Up to 8 eV, the mean ε₂ of the transitions between bands has a local peak of 14 at 3.6 eV. It is already over 1 at 0.3 eV, the lowest energy that is looked at, so no onset is given. A clear window, in which it stays under 1 just above the plasmon, is looked for only where the plasmon lies under 5 eV.", "At 633 nm, depending on the polarisation, it reflects 61% across c and 65% along c, a contrast of 4 points.", "Between 0.5 and 5 eV, a small sphere of it in water absorbs with its most prominent peak at 2.43 eV, where its cross-section for each volume is 31 μm² per μm³ and ε is −1.5 + 7.4i for the polarisation that absorbs most. By 5 eV that cross-section has risen further, to 71. The sphere's plasmon needs ε₁ near −3.5 and a small ε₂.", "From 3.57 eV to 3.80 eV, ε₁ is negative for one polarisation and positive for another, and that is the widest of several such stretches. But to count as hyperbolic it has to be larger in size than ε₂ in both, and no such range is 0.05 eV wide. Within that stretch it comes nearest at 3.62 eV, where ε is 0.77 + 12i across c and −1.2 + 16i along c."]}, "run_times": {"this_property": ["r²SCAN single point with independent-particle optics (7 atoms, 700 k-points, 175-point k-mesh for the optics, 97 bands, k·p interpolation between the k-points): 75 s on 4 vCPUs (Intel Xeon)."]}}